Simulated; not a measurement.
{"formula": "SrYAuS3", "space_group": "P2_1/m", "property": "Mössbauer parameters", "of": {"nucleus": "197Au"}, "method": {"name": "r²SCAN", "program": "dft", "known_error": "Those of linear gold(I) were 11 to 38% too small, and those of square-planar gold(III) up to 1.9 mm/s off, most of all where the measured one is near zero."}, "notes": ["Spin–orbit coupling is left out, which can move the gradients at and beside Au. In our tests it moved some heavy elements' by next to nothing, and Bi's in Bi₂Se₃ by over half.", "The remaining notes are on the crystal's structure and ground state.", "The ground state's two gaps alone don't show whether spin–orbit coupling has inverted the bands."], "caution": "The crystal's structure or ground state is in some doubt; see the notes after the results.", "values": {"sites": {"Au": {"isomer_shift_mm_per_s": null, "quadrupole_splitting_mm_per_s": 2.86, "Vzz_1e21_V_per_m2": 26.9, "asymmetry": 0.12, "Vzz_axis": "at 72° to its shortest bond (to S)"}}}, "structure": {"cell": {"a": 7.714, "b": 3.986, "c": 9.595, "beta": 106.53}, "sites": [["Sr", "2e", 0.2515, 0.25, 0.2854], ["Y", "2e", 0.6893, 0.25, 0.1615], ["Au", "2e", 0.126, 0.25, 0.5844], ["S", "2e", 0.061, 0.25, 0.8277], ["S", "2e", 0.5701, 0.25, 0.8653], ["S", "2e", 0.6927, 0.25, 0.4568]], "relaxed_in": "r²SCAN", "starting_structure": "a calculated one from the Open Quantum Materials Database"}, "ground_state": {"method": "r²SCAN", "program": "dft", "energy_above_hull_meV_per_atom": 86, "magnetic_order": "none"}, "notes_on_the_results": {"notes": ["The parameters are for atoms at rest. Velocities are for the γ ray of 77.3 keV. The splitting has the sign of eQVzz, for the ground level's tabulated quadrupole moment Q of +547 mb (Stone, IAEA, INDC(NDS)-0833, 2021).", "At Au the isomer shift comes out as −1.05 mm/s.", "By Löwdin's projections in the DFT code, Au's d orbitals hold 9.70 electrons, and dxy + dx²−y² − (dxz + dyz)/2 − dz² is −0.02, with z along the axis of Vzz. These counts move charge from anions to cations, so they compare only between sites with like neighbours, and to about 0.03 electron. A positive imbalance makes Vzz more positive, but uneven p orbitals, which aren't counted, often outweigh it.", "The isomer shift is against a source in Pt, from the density at the nucleus by a straight line that is fitted to the measured shifts of 12 sites. It misses those by nearly a fifth of their range, so the shift isn't given as a value.", "The remaining notes are on the crystal's structure and ground state.", "In r²SCAN, a gap as narrow as this crystal's is often half the real one, or less."]}, "run_times": {"this_property": ["r²SCAN single point with electric field gradients (12 atoms, 140 k-points): 27 s on 4 vCPUs (Intel Xeon).", "r²SCAN single point (12 atoms, 140 k-points): 25 s on 4 vCPUs (AMD EPYC).", "Together these used 3.5 vCPU-minutes."]}}